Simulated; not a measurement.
{"material": "amorphous Sn₆₅Ge₂₂Zn₁₃ oxide", "nominal_atomic_percent": {"Ge": 7.67, "O": 65.16, "Sn": 22.65, "Zn": 4.53}, "how_its_cells_were_made": "The learned potential PET-MAD-S 1.6 cooled 6 melts of about 101 atoms (starting temperature 3300 to 3600 K) at 73 to 80 K/ps, with its pressure corrected to DFT's, to 45% of their starting temperature, and then to 300 K in a few ps. VASP, in r²SCAN+rVV10 without spin, then relaxed each glass's atoms and volume at 0 K. Springs kept the hot anions from pairing. So fast a quench leaves more disorder than a real glass has, and the composition may really crystallise or unmix.", "cells": 6, "density": {"method": "The volume that VASP's r²SCAN+rVV10 gave after the learned potential's quench.", "known_error": "It was 4% from the measured density (root mean square) in 45 oxide glasses and dense films.", "g_per_cm3": 5.9}, "thermal_conductivity": {"method": "Calculated by the harmonic theory of Allen and Feldman, in r²SCAN+rVV10 without spin, by our plane-wave PAW DFT code. That relaxed each cell's atoms again at its volume, to 0.003 eV/Å, and found its force constants by perturbation theory, at 500 eV and Γ. They were interpolated to 4×4×4 wavevectors, with the long-ranged forces of the Born charges. A mode's diffusivity sums its couplings to the others by the heat flux, and we gave that sum's delta function a Gaussian's standard deviation of 1 to 1.1 meV, which is four spacings of the lower half of the modes. The modes have Bose–Einstein statistics, and the structure is frozen at every temperature. Anharmonicity, the long free paths of sound waves, any electrons' heat and a film's interfaces are left out.", "known_error": "It usually reads low, and it failed its check on films. For about 55 bulk oxide glasses at room temperature, it gave a median 0.8 of the measured value, and 0.65 to 1.1 for eight in ten. About a quarter of those were measured as diffusivities, which we multiplied by our own heat capacities. For 19 oxide and nitride films the median was 0.8 too, but that range was 0.5 to 1.6, and it predicted the changes between one laboratory's films no better than assuming none. In–Zn and In–Ga–Zn oxides read 0.45 to 0.75, and no oxide of Hf or Zr could be checked. Other temperatures are nearly unchecked, and the cold values can be much lower still, as Si₃N₄'s was at 100 K.", "numerical_tests": "In tests on three to fourteen oxide cells each, other k-points, a higher cutoff or HSE06 moved the value at 300 K by under 2%. Twice the atoms moved Al₂O₃'s by 2%, and SiO₂'s by −1 ± 8%. VASP's force constants, with our own sum, agreed within 3% in two cells.", "at_300_k_w_per_m_k": 0.712, "its_standard_error_over_the_cells": 0.02, "by_cell_at_300_k_w_per_m_k": {"1": 0.716, "2": 0.708, "3": 0.765, "4": 0.65, "5": 0.702, "6": 0.734}, "thermal_diffusivity_at_300_k_mm2_per_s": 0.298, "by_temperature_w_per_m_k": {"100 K": 0.395, "150 K": 0.522, "200 K": 0.609, "250 K": 0.669, "300 K": 0.712, "400 K": 0.766, "500 K": 0.796, "600 K": 0.813}}, "minimum_thermal_conductivity": {"method": "Cahill and Pohl's formula, for comparison, with the speeds of sound from Voigt's averages of VASP's r²SCAN+rVV10 elastic constants. For those a learned potential proposed how the ions follow a strain.", "known_error": "For about 75 oxides and nitrides, the value at 300 K was a median 1.0 times the measured one, and 0.7 to 1.6 for eight in ten. Such cells' Young's moduli average about a fifth under the measured ones, so the speeds are probably a tenth low.", "longitudinal_and_transverse_speeds_km_per_s": [4.9, 2.64], "at_300_k_w_per_m_k": 0.92, "at_high_temperature_w_per_m_k": 1.0}, "thermodynamics": {"method": "Our harmonic sums over the same r²SCAN+rVV10 modes of our DFT code, at constant volume.", "known_error": "They weren't checked against measurements. They leave out anharmonicity, expansion, the glass transition and the configurational entropy.", "heat_capacity_j_per_g_k": {"100 K": 0.172, "150 K": 0.254, "200 K": 0.319, "250 K": 0.369, "300 K": 0.406, "400 K": 0.454, "500 K": 0.482, "600 K": 0.499}, "vibrational_entropy_at_300_k_j_per_k_and_mole_of_atoms": 19.7, "zero_point_energy_mev_per_atom": 70.2}, "vibrations": {"method": "Our sums over the same harmonic r²SCAN+rVV10 modes and Allen–Feldman diffusivities of our DFT code, with the cells pooled. A participation ratio is 1 where all atoms share a mode's energy equally.", "known_error": "They weren't checked against measurements. In four cells of various glasses, VASP's wavenumbers agreed within about 5 cm⁻¹ (root mean square). So small a cell describes the lowest band poorly, and overstates a localised mode's participation ratio.", "columns": ["per cent of the modes", "their mean diffusivity in mm²/s", "per cent of the conductivity at 300 K", "their mean participation ratio at Γ", "per cent of the infrared intensity at Γ, by the Born charges of every cell"], "by_wavenumber_per_cm": {"0 to 50": [1.5, 0.921, 6.1, 0.15, 0.2], "50 to 100": [7.4, 0.478, 15.8, 0.28, 0.9], "100 to 150": [9.9, 0.403, 17.5, 0.32, 2.1], "150 to 200": [9.7, 0.366, 15.2, 0.38, 4.0], "200 to 250": [9.3, 0.305, 11.7, 0.4, 5.0], "250 to 300": [8.1, 0.249, 7.9, 0.38, 7.2], "300 to 350": [6.2, 0.191, 4.4, 0.34, 7.0], "350 to 400": [5.1, 0.16, 2.8, 0.26, 6.7], "400 to 450": [5.7, 0.176, 3.3, 0.23, 9.7], "450 to 500": [6.1, 0.217, 3.9, 0.25, 11.3], "500 to 550": [5.6, 0.226, 3.4, 0.23, 10.7], "550 to 600": [4.9, 0.221, 2.7, 0.21, 8.6], "600 to 650": [4.2, 0.197, 1.9, 0.17, 5.8], "650 to 700": [4.2, 0.157, 1.3, 0.15, 5.4], "700 to 750": [4.0, 0.15, 1.1, 0.13, 5.0], "750 to 800": [3.5, 0.108, 0.6, 0.11, 4.3], "800 to 850": [2.5, 0.064, 0.2, 0.06, 2.6], "850 to 900": [1.1, 0.052, 0.1, 0.04, 2.0], "900 to 950": [0.6, 0.022, 0.0, 0.02, 1.0], "950 to 1000": [0.2, 0.013, 0.0, 0.01, 0.4]}}, "dielectric_response": {"method": "Perturbation theory in r²SCAN+rVV10 by our DFT code, on a shifted 2×2×2 mesh, with the ions' part from the harmonic modes at Γ. One soft mode can dominate that part in a cell, so these are medians over every cell.", "known_error": "These weren't themselves checked against measurements. In 356 oxide cells both constants were a median 2% above those of a method in VASP, whose static constant erred by about 25% against measured oxides. That one was 1.6 to 1.8 times too high for five of nine films with much La or Zr, and only 0.4 to 0.6 of the four highest measured constants, those of Nb₂O₅, SrTa₂O₆, LaLuO₃ and a bismuth borate.", "electronic_dielectric_constant": 3.97, "static_dielectric_constant": 13.1, "mean_born_charges_e": {"Ge": 3.61, "O": -1.99, "Sn": 4.07, "Zn": 2.27}}, "run_times": ["r²SCAN+rVV10 relaxation, perturbation theory with a field and Allen–Feldman sums in our DFT code, 6 runs (97 to 103 atoms): 637 to 786 s each on 16 vCPUs (AMD EPYC)."]}